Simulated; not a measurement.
{"formula": "KHCO3", "space_group": "P2_1/c", "property": "shifts of the vibrations at Γ with pressure", "method": {"name": "harmonic modes at Γ, from force constants by displacements in r²SCAN+rVV10, in cells with 2% less and more volume, with the shape and atoms relaxed", "program": "The DFT code, with our own scripts for the modes and their slopes", "known_error": "In our tests on 14 insulators without moments, half of 62 measured slopes, all under 10 cm⁻¹ per GPa, were met within 0.4, and nine in ten within 1.1."}, "notes": ["A Grüneisen parameter is −d ln ν/d ln V, and a slope is that times the frequency over the bulk modulus, both at zero pressure and 0 K.", "Under 50 cm⁻¹ neither a Grüneisen parameter nor a slope counts as a value, since a small error in the forces can change them much.", "In our tests, two codes' Grüneisen parameters differed by up to 0.15 for lines above 170 cm⁻¹, and mostly by up to 0.4 for those from 90 to 150, and none under 90 was compared. For a line near 90 cm⁻¹ that pressure softens fast, they were −5.9 and −4.4.", "Polar modes are taken at their transverse frequencies.", "The cell's angles change too, so the axes' changes needn't add up to the volume's.", "The remaining notes are on the crystal's structure and ground state.", "The gap in r²SCAN+rVV10 is typically 20 to 30% too narrow, by our tests."], "structure": {"cell": {"a": 3.62, "b": 5.572, "c": 14.984, "beta": 105.48}, "sites": [["K", "4e", 0.0364, 0.0363, 0.166], ["H", "4e", 0.4818, 0.6948, 0.014], ["C", "4e", 0.3761, 0.5266, 0.1182], ["O", "4e", 0.2816, 0.5473, 0.1923], ["O", "4e", 0.4213, 0.7328, 0.0748], ["O", "4e", 0.4321, 0.1703, 0.5816]], "relaxed_in": "r²SCAN+rVV10", "starting_structure": "a measured one, of the deuterated compound, from the Crystallography Open Database"}, "values": {"highest_mode_slope_cm-1_per_GPa": -43.1, "highest_mode_gruneisen_parameter": -0.39, "least_gruneisen_parameter_of_modes_from_50_cm-1": -0.53, "modes": [{"frequency_cm-1": 37, "symmetry": "Ag", "allowed_in": "Raman", "gruneisen_parameter": null, "slope_cm-1_per_GPa": null, "kinetic_energy_and_motion": "O 58%, K 30%; shifts HCO₃ groups"}, {"frequency_cm-1": 43, "symmetry": "Bg", "allowed_in": "Raman", "gruneisen_parameter": null, "slope_cm-1_per_GPa": null, "kinetic_energy_and_motion": "K 45%, O 45%"}, {"frequency_cm-1": 66, "symmetry": "Bu", "allowed_in": "infrared", "gruneisen_parameter": -0.4, "slope_cm-1_per_GPa": -0.9, "kinetic_energy_and_motion": "O 52%, K 34%; shifts HCO₃ groups"}, {"frequency_cm-1": 76, "symmetry": "Au", "allowed_in": "infrared", "gruneisen_parameter": 2.0, "slope_cm-1_per_GPa": 5.7, "kinetic_energy_and_motion": "O 46%, K 43%"}, {"frequency_cm-1": 81, "symmetry": "Bg", "allowed_in": "Raman", "gruneisen_parameter": -0.1, "slope_cm-1_per_GPa": -0.4, "kinetic_energy_and_motion": "O 66%, K 22%; shifts HCO₃ groups"}, {"frequency_cm-1": 102, "symmetry": "Ag", "allowed_in": "Raman", "gruneisen_parameter": 2.2, "slope_cm-1_per_GPa": 8.3, "kinetic_energy_and_motion": "K 61%, O 35%"}, {"frequency_cm-1": 109, "symmetry": "Ag", "allowed_in": "Raman", "gruneisen_parameter": 1.4, "slope_cm-1_per_GPa": 5.9, "kinetic_energy_and_motion": "O 71%, K 26%; turns HCO₃ groups"}, {"frequency_cm-1": 116, "symmetry": "Bg", "allowed_in": "Raman", "gruneisen_parameter": 1.1, "slope_cm-1_per_GPa": 4.6, "kinetic_energy_and_motion": "O 76%, K 21%; turns HCO₃ groups"}, {"frequency_cm-1": 118, "symmetry": "Au", "allowed_in": "infrared", "gruneisen_parameter": 1.2, "slope_cm-1_per_GPa": 5.5, "kinetic_energy_and_motion": "O 78%, C 18%; shifts HCO₃ groups"}, {"frequency_cm-1": 123, "symmetry": "Bg", "allowed_in": "Raman", "gruneisen_parameter": 1.3, "slope_cm-1_per_GPa": 6.0, "kinetic_energy_and_motion": "K 77%, O 19%"}, {"frequency_cm-1": 125, "symmetry": "Au", "allowed_in": "infrared", "gruneisen_parameter": 2.0, "slope_cm-1_per_GPa": 9.6, "kinetic_energy_and_motion": "O 45%, K 45%"}, {"frequency_cm-1": 125, "symmetry": "Ag", "allowed_in": "Raman", "gruneisen_parameter": 2.3, "slope_cm-1_per_GPa": 10.7, "kinetic_energy_and_motion": "O 62%, K 26%; shifts HCO₃ groups"}, {"frequency_cm-1": 141, "symmetry": "Au", "allowed_in": "infrared", "gruneisen_parameter": 1.6, "slope_cm-1_per_GPa": 8.3, "kinetic_energy_and_motion": "K 55%, O 44%"}, {"frequency_cm-1": 143, "symmetry": "Ag", "allowed_in": "Raman", "gruneisen_parameter": 2.0, "slope_cm-1_per_GPa": 10.7, "kinetic_energy_and_motion": "K 67%, O 31%"}, {"frequency_cm-1": 144, "symmetry": "Bu", "allowed_in": "infrared", "gruneisen_parameter": 1.8, "slope_cm-1_per_GPa": 9.6, "kinetic_energy_and_motion": "O 67%, K 29%; turns HCO₃ groups"}, {"frequency_cm-1": 146, "symmetry": "Bu", "allowed_in": "infrared", "gruneisen_parameter": 2.6, "slope_cm-1_per_GPa": 14.3, "kinetic_energy_and_motion": "O 62%, K 33%"}, {"frequency_cm-1": 148, "symmetry": "Bg", "allowed_in": "Raman", "gruneisen_parameter": 2.5, "slope_cm-1_per_GPa": 13.7, "kinetic_energy_and_motion": "O 49%, K 47%"}, {"frequency_cm-1": 150, "symmetry": "Ag", "allowed_in": "Raman", "gruneisen_parameter": 1.9, "slope_cm-1_per_GPa": 10.4, "kinetic_energy_and_motion": "K 70%, O 27%"}, {"frequency_cm-1": 152, "symmetry": "Au", "allowed_in": "infrared", "gruneisen_parameter": 1.6, "slope_cm-1_per_GPa": 9.3, "kinetic_energy_and_motion": "O 55%, K 42%"}, {"frequency_cm-1": 164, "symmetry": "Bu", "allowed_in": "infrared", "gruneisen_parameter": 1.8, "slope_cm-1_per_GPa": 10.9, "kinetic_energy_and_motion": "O 73%, K 23%; turns HCO₃ groups"}, {"frequency_cm-1": 166, "symmetry": "Au", "allowed_in": "infrared", "gruneisen_parameter": 2.6, "slope_cm-1_per_GPa": 16.2, "kinetic_energy_and_motion": "K 54%, O 40%"}, {"frequency_cm-1": 173, "symmetry": "Bg", "allowed_in": "Raman", "gruneisen_parameter": 2.37, "slope_cm-1_per_GPa": 15.4, "kinetic_energy_and_motion": "K 52%, O 39%"}, {"frequency_cm-1": 174, "symmetry": "Bu", "allowed_in": "infrared", "gruneisen_parameter": 2.26, "slope_cm-1_per_GPa": 14.8, "kinetic_energy_and_motion": "K 54%, O 39%"}, {"frequency_cm-1": 188, "symmetry": "Au", "allowed_in": "infrared", "gruneisen_parameter": 1.93, "slope_cm-1_per_GPa": 13.6, "kinetic_energy_and_motion": "O 80%, K 17%; turns HCO₃ groups"}, {"frequency_cm-1": 189, "symmetry": "Bu", "allowed_in": "infrared", "gruneisen_parameter": 1.68, "slope_cm-1_per_GPa": 11.9, "kinetic_energy_and_motion": "O 50%, K 44%"}, {"frequency_cm-1": 203, "symmetry": "Bg", "allowed_in": "Raman", "gruneisen_parameter": 1.58, "slope_cm-1_per_GPa": 12.0, "kinetic_energy_and_motion": "O 96%; turns HCO₃ groups"}, {"frequency_cm-1": 207, "symmetry": "Ag", "allowed_in": "Raman", "gruneisen_parameter": 1.66, "slope_cm-1_per_GPa": 12.9, "kinetic_energy_and_motion": "O 91%; turns HCO₃ groups"}, {"frequency_cm-1": 235, "symmetry": "Ag", "allowed_in": "Raman", "gruneisen_parameter": 1.12, "slope_cm-1_per_GPa": 9.8, "kinetic_energy_and_motion": "O 78%"}, {"frequency_cm-1": 239, "symmetry": "Bg", "allowed_in": "Raman", "gruneisen_parameter": 0.93, "slope_cm-1_per_GPa": 8.3, "kinetic_energy_and_motion": "O 80%; turns HCO₃ groups"}, {"frequency_cm-1": 240, "symmetry": "Ag", "allowed_in": "Raman", "gruneisen_parameter": 1.26, "slope_cm-1_per_GPa": 11.4, "kinetic_energy_and_motion": "O 78%, C 18%; shifts HCO₃ groups"}, {"frequency_cm-1": 264, "symmetry": "Bg", "allowed_in": "Raman", "gruneisen_parameter": 1.26, "slope_cm-1_per_GPa": 12.4, "kinetic_energy_and_motion": "O 60%, K 20%, C 19%; shifts HCO₃ groups"}, {"frequency_cm-1": 278, "symmetry": "Bu", "allowed_in": "infrared", "gruneisen_parameter": 1.17, "slope_cm-1_per_GPa": 12.2, "kinetic_energy_and_motion": "O 93%; turns HCO₃ groups"}, {"frequency_cm-1": 284, "symmetry": "Au", "allowed_in": "infrared", "gruneisen_parameter": 1.1, "slope_cm-1_per_GPa": 11.7, "kinetic_energy_and_motion": "O 94%; turns HCO₃ groups"}, {"frequency_cm-1": 641, "symmetry": "Ag", "allowed_in": "Raman", "gruneisen_parameter": 0.08, "slope_cm-1_per_GPa": 2.0, "kinetic_energy_and_motion": "O 83%; bends HCO₃ groups"}, {"frequency_cm-1": 642, "symmetry": "Bg", "allowed_in": "Raman", "gruneisen_parameter": 0.08, "slope_cm-1_per_GPa": 2.0, "kinetic_energy_and_motion": "O 83%; bends HCO₃ groups"}, {"frequency_cm-1": 672, "symmetry": "Au", "allowed_in": "infrared", "gruneisen_parameter": 0.15, "slope_cm-1_per_GPa": 3.7, "kinetic_energy_and_motion": "O 85%; bends HCO₃ groups"}, {"frequency_cm-1": 672, "symmetry": "Bu", "allowed_in": "infrared", "gruneisen_parameter": 0.14, "slope_cm-1_per_GPa": 3.6, "kinetic_energy_and_motion": "O 86%; bends HCO₃ groups"}, {"frequency_cm-1": 677, "symmetry": "Ag", "allowed_in": "Raman", "gruneisen_parameter": 0.16, "slope_cm-1_per_GPa": 4.0, "kinetic_energy_and_motion": "O 94%; bends HCO₃ groups"}, {"frequency_cm-1": 678, "symmetry": "Bg", "allowed_in": "Raman", "gruneisen_parameter": 0.16, "slope_cm-1_per_GPa": 4.0, "kinetic_energy_and_motion": "O 94%; bends HCO₃ groups"}, {"frequency_cm-1": 706, "symmetry": "Bu", "allowed_in": "infrared", "gruneisen_parameter": 0.19, "slope_cm-1_per_GPa": 5.1, "kinetic_energy_and_motion": "O 93%; bends HCO₃ groups"}, {"frequency_cm-1": 711, "symmetry": "Au", "allowed_in": "infrared", "gruneisen_parameter": 0.2, "slope_cm-1_per_GPa": 5.3, "kinetic_energy_and_motion": "O 93%; bends HCO₃ groups"}, {"frequency_cm-1": 819, "symmetry": "Bu", "allowed_in": "infrared", "gruneisen_parameter": -0.02, "slope_cm-1_per_GPa": -0.6, "kinetic_energy_and_motion": "C 79%, O 20%; bends HCO₃ groups"}, {"frequency_cm-1": 820, "symmetry": "Au", "allowed_in": "infrared", "gruneisen_parameter": -0.01, "slope_cm-1_per_GPa": -0.4, "kinetic_energy_and_motion": "C 79%, O 21%; bends HCO₃ groups"}, {"frequency_cm-1": 821, "symmetry": "Ag", "allowed_in": "Raman", "gruneisen_parameter": 0.01, "slope_cm-1_per_GPa": 0.2, "kinetic_energy_and_motion": "C 80%, O 20%; bends HCO₃ groups"}, {"frequency_cm-1": 822, "symmetry": "Bg", "allowed_in": "Raman", "gruneisen_parameter": 0.01, "slope_cm-1_per_GPa": 0.2, "kinetic_energy_and_motion": "C 80%, O 20%; bends HCO₃ groups"}, {"frequency_cm-1": 988, "symmetry": "Ag", "allowed_in": "Raman", "gruneisen_parameter": 0.37, "slope_cm-1_per_GPa": 13.5, "kinetic_energy_and_motion": "H 96%; bends HCO₃ groups"}, {"frequency_cm-1": 988, "symmetry": "Bg", "allowed_in": "Raman", "gruneisen_parameter": 0.37, "slope_cm-1_per_GPa": 13.5, "kinetic_energy_and_motion": "H 96%; bends HCO₃ groups"}, {"frequency_cm-1": 1022, "symmetry": "Bu", "allowed_in": "infrared", "gruneisen_parameter": 0.18, "slope_cm-1_per_GPa": 6.9, "kinetic_energy_and_motion": "O 88%; stretches C–O"}, {"frequency_cm-1": 1024, "symmetry": "Au", "allowed_in": "infrared", "gruneisen_parameter": 0.19, "slope_cm-1_per_GPa": 7.4, "kinetic_energy_and_motion": "O 85%; stretches C–O"}, {"frequency_cm-1": 1037, "symmetry": "Bu", "allowed_in": "infrared", "gruneisen_parameter": 0.35, "slope_cm-1_per_GPa": 13.6, "kinetic_energy_and_motion": "H 96%; bends HCO₃ groups"}, {"frequency_cm-1": 1040, "symmetry": "Au", "allowed_in": "infrared", "gruneisen_parameter": 0.33, "slope_cm-1_per_GPa": 13.0, "kinetic_energy_and_motion": "H 93%; bends HCO₃ groups"}, {"frequency_cm-1": 1045, "symmetry": "Bg", "allowed_in": "Raman", "gruneisen_parameter": 0.22, "slope_cm-1_per_GPa": 8.5, "kinetic_energy_and_motion": "O 88%; stretches C–O"}, {"frequency_cm-1": 1045, "symmetry": "Ag", "allowed_in": "Raman", "gruneisen_parameter": 0.22, "slope_cm-1_per_GPa": 8.5, "kinetic_energy_and_motion": "O 88%; stretches C–O"}, {"frequency_cm-1": 1308, "symmetry": "Ag", "allowed_in": "Raman", "gruneisen_parameter": 0.04, "slope_cm-1_per_GPa": 1.8, "kinetic_energy_and_motion": "C 61%, O 37%; stretches C–O symmetrically"}, {"frequency_cm-1": 1309, "symmetry": "Bg", "allowed_in": "Raman", "gruneisen_parameter": 0.04, "slope_cm-1_per_GPa": 1.8, "kinetic_energy_and_motion": "C 61%, O 38%; stretches C–O"}, {"frequency_cm-1": 1408, "symmetry": "Bu", "allowed_in": "infrared", "gruneisen_parameter": 0.18, "slope_cm-1_per_GPa": 9.7, "kinetic_energy_and_motion": "C 63%, O 35%; stretches C–O symmetrically"}, {"frequency_cm-1": 1411, "symmetry": "Au", "allowed_in": "infrared", "gruneisen_parameter": 0.2, "slope_cm-1_per_GPa": 10.6, "kinetic_energy_and_motion": "C 53%, O 28%, H 19%; stretches C–O"}, {"frequency_cm-1": 1421, "symmetry": "Bu", "allowed_in": "infrared", "gruneisen_parameter": 0.18, "slope_cm-1_per_GPa": 9.8, "kinetic_energy_and_motion": "H 71%, O 16%; bends HCO₃ groups"}, {"frequency_cm-1": 1456, "symmetry": "Au", "allowed_in": "infrared", "gruneisen_parameter": 0.17, "slope_cm-1_per_GPa": 9.0, "kinetic_energy_and_motion": "H 62%, O 20%, C 18%; bends HCO₃ groups"}, {"frequency_cm-1": 1489, "symmetry": "Ag", "allowed_in": "Raman", "gruneisen_parameter": 0.13, "slope_cm-1_per_GPa": 7.3, "kinetic_energy_and_motion": "H 67%, O 18%; bends HCO₃ groups"}, {"frequency_cm-1": 1495, "symmetry": "Bg", "allowed_in": "Raman", "gruneisen_parameter": 0.14, "slope_cm-1_per_GPa": 8.0, "kinetic_energy_and_motion": "H 71%, O 17%; bends HCO₃ groups"}, {"frequency_cm-1": 1648, "symmetry": "Bu", "allowed_in": "infrared", "gruneisen_parameter": 0.01, "slope_cm-1_per_GPa": 0.9, "kinetic_energy_and_motion": "C 59%, O 21%, H 20%; stretches C–O antisymmetrically"}, {"frequency_cm-1": 1684, "symmetry": "Au", "allowed_in": "infrared", "gruneisen_parameter": 0.02, "slope_cm-1_per_GPa": 1.6, "kinetic_energy_and_motion": "C 65%, O 24%; stretches C–O antisymmetrically"}, {"frequency_cm-1": 1691, "symmetry": "Ag", "allowed_in": "Raman", "gruneisen_parameter": 0.07, "slope_cm-1_per_GPa": 4.8, "kinetic_energy_and_motion": "C 57%, H 25%, O 18%; stretches C–O antisymmetrically"}, {"frequency_cm-1": 1710, "symmetry": "Bg", "allowed_in": "Raman", "gruneisen_parameter": 0.07, "slope_cm-1_per_GPa": 4.3, "kinetic_energy_and_motion": "C 60%, H 21%, O 19%; stretches C–O antisymmetrically"}, {"frequency_cm-1": 2737, "symmetry": "Bg", "allowed_in": "Raman", "gruneisen_parameter": -0.53, "slope_cm-1_per_GPa": -53.9, "kinetic_energy_and_motion": "H 91%; stretches O–H"}, {"frequency_cm-1": 2738, "symmetry": "Ag", "allowed_in": "Raman", "gruneisen_parameter": -0.53, "slope_cm-1_per_GPa": -53.9, "kinetic_energy_and_motion": "H 91%; stretches O–H"}, {"frequency_cm-1": 2859, "symmetry": "Bu", "allowed_in": "infrared", "gruneisen_parameter": -0.45, "slope_cm-1_per_GPa": -48.4, "kinetic_energy_and_motion": "H 93%; stretches O–H"}, {"frequency_cm-1": 2980, "symmetry": "Au", "allowed_in": "infrared", "gruneisen_parameter": -0.39, "slope_cm-1_per_GPa": -43.1, "kinetic_energy_and_motion": "H 94%; stretches O–H"}], "bulk_modulus_GPa": 27, "percent_change_of_axes_for_1_percent_of_volume": {"a": 0.33, "b": 0.26, "c": 0.25}}, "ground_state": {"method": "r²SCAN+rVV10", "program": "dft", "energy_above_hull_meV_per_atom": 0, "magnetic_order": "none"}, "notes_on_the_results": {"notes": ["A separate calculation of its harmonic spectrum, by frozen waves, found no imaginary mode at its own wavevectors.", "The remaining notes are on the crystal's structure and ground state.", "Its volume ends 5% smaller than in the measured structure from which it began. The calculation leaves out thermal and zero-point expansion."]}, "run_times": {"this_property": ["r²SCAN+rVV10 relaxation in a fixed cell, 9 runs (24 atoms, 140 k-points): from 11 s (1 step) to 34 s (7 steps) on 16 vCPUs (AMD EPYC), summing to 3.2 min.", "r²SCAN+rVV10 finite-difference Γ-point phonons with their ground state, 3 runs (24 atoms, 30 k-points): 1.9 to 2.3 min each on 16 vCPUs (Intel Xeon), summing to 6.3 min.", "Together these used 2.5 vCPU-hours."]}}